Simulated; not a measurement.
{"material": "Pnma PtGe(001) on P6₃/mmc AlTi₄N₃(0001)", "family": "joints between two conductors", "design": {"substrate": "AlTi4N3", "film": "PtGe", "fit": 1}, "method": "One abrupt interface between two stoichiometric slabs in vacuum, at 0 K, with the film strained to the substrate. Indices are on the axes of each space group's standard setting. Each crystal was relaxed beforehand in r²SCAN+rVV10 in VASP. The learned potential PET-MAD ranked its faces and endings, and with D3 chose the arrangement, and but for magnetic metals and some other magnets set the film's thinning and inner displacements and each slab's far face, which DFT holds as they are. r²SCAN+rVV10 in our DFT code (PAW, 480 eV, dipole correction) relaxed up to 6 Å on each side of the interface, and the same atoms of each slab alone, for up to three pairs of endings. The values are those of the pair with the highest work of separation less the cost of its two cuts, which is the potential's less what the bare slabs gain in DFT.", "check_against_measurements": {"summary": "The works were compared with published values for 30 pairs. The 6 pairs of solid elements, whose values rest on estimated surface energies, were 0.27 J/m² off (root mean square), but the 24 of a metal on a carbide, nitride or boride, mostly measured as liquid drops and then raised by 28% (the median by which the solid metals' calculated surface energies exceed their liquids' measured surface tensions), were 1.3 J/m² too high on average, and their differences hardly beat predicting none (1.15 against 1.26 J/m²). The work functions of 41 faces, nearly all of elements, were 0.31 eV off, and 0.11 eV too low on average. Works between other compounds, and the distance, are unchecked. About a fifth of the library was added after this comparison: most of its magnets, ordered alloys and semimetals, every crystal of over 24 atoms, and those with Pr, Nd or a noble gas.", "properties": {"work of separation": {"bar": "missed, with an error in a change of 1.18 J/m², against a bar of 0.45 and 1.44 for predicting no change", "least_change_taken_as_resolved": "1.45 J/m²"}, "contact potential": {"bar": "missed, with an error in a change of 0.41 eV, against a bar of 0.30 and 0.82 for predicting no change", "least_change_taken_as_resolved": "0.45 eV"}}}, "warnings": ["Nothing tests how far the two crystals would react in time, or whether this interface could be grown. Other faces, endings or oxygen contents can give very different values."], "caution": "Some of these results are doubtful; see the notes after them.", "substrate": {"formula": "AlTi4N3", "space_group": "P6_3/mmc", "lattice_lengths_A": [2.978, 2.978, 23.392], "face": "(0001)", "cells_in_the_ending": 1, "outer_planes_before_relaxing": "Ti, N at 1.2 Å, Ti at 2.4 Å", "on_the_relaxed_bare_face": "each element's outermost atom lies at a depth of 0.0 Å for Ti, 1.1 Å for N and 9.4 Å for Al", "bare_work_function_eV": 4.89}, "film": {"formula": "PtGe", "space_group": "Pnma", "lattice_lengths_A": [5.757, 3.713, 6.092], "face": "(001)", "cells_in_the_ending": 1, "outer_planes_before_relaxing": "Ge, Pt at 0.6 Å, Pt at 1.3 Å, Ge at 2.0 Å", "on_the_relaxed_bare_face": "each element's outermost atom lies at a depth of 0.0 Å for Ge and 0.8 Å for Pt", "note": "The lattice lengths are the unstrained crystal's, and the bare levels the strained film's.", "bare_work_function_eV": 4.72}, "fit": "4 cells of PtGe(001) on 12 of AlTi₄N₃(0001), with [100] along [11-20], in 92.2 Å² and 160 atoms; the film is strained by +4.2% and +3.5% in the plane and −4.1% along its normal", "values": {"work_of_separation_J_per_m2": 4.04, "shortest_distance_across_A": 2.47, "contact_potential_eV": -0.16}, "standard_errors": {}, "definitions": {"work_of_separation_J_per_m2": "The energy to part the interface into two relaxed slabs, with the film still strained.", "shortest_distance_across_A": "The shortest distance between an atom of the substrate and one of the film.", "contact_potential_eV": "The film's work function less the substrate's, on the bare faces that join."}, "search": ["the learned potential PET-MAD, with D3's dispersion, relaxed 32 placings of 2 pairs of endings, and has a work of separation of 4.36 J/m² for this one", "AlTi₄N₃ ends, before relaxing and in one cell of its face, in Ti, N at 1.2 Å, Ti at 2.4 Å", "PtGe ends, before relaxing and in one cell of its face, in Ge, Pt at 0.6 Å, Pt at 1.3 Å, Ge at 2.0 Å"], "other_endings": [], "bonding": "shortest distance across 2.47 Å (Ge–Ti, the film's atom first); contacts within 1.17 times their covalent radii and 0.7 Å of both atoms' shortest: Ge–Ti 13.0 per nm² at 2.47–3.09 Å, Pt–Ti 26.0 per nm² at 2.60–3.22 Å", "structure": {"cell_A": [[-5.957, 0.0, 0.0], [0.0, -15.477, 0.0], [0.0, 0.0, 34.56]], "symbols": "Al Ti N Ti N Ti N Ti Al Ti N Ti N Ti N Ti Al Ti N Ti N Ti N Ti Al Ti N Ti N Ti N Ti Al Ti N Ti N Ti N Ti Al Ti N Ti N Ti N Ti Al Ti N Ti N Ti N Ti Al Ti N Ti N Ti N Ti Al Ti N Ti N Ti N Ti Al Ti N Ti N Ti N Ti Al Ti N Ti N Ti N Ti Al Ti N Ti N Ti N Ti Ge Pt Pt Ge Ge Pt Pt Ge Ge Pt Pt Ge Ge Pt Pt Ge Ge Pt Pt Ge Ge Pt Pt Ge Ge Pt Pt Ge Ge Pt Pt Ge Ge Pt Pt Ge Ge Pt Pt Ge Ge Pt Pt Ge Ge Pt Pt Ge Ge Pt Pt Ge Ge Pt Pt Ge Ge Pt Pt Ge Ge Pt Pt Ge", "substrate_atoms": 96, "positions_from_the_learned_potential_A": [[-2.98, -12.04, 6.57], [-4.47, -12.9, 8.79], [-4.47, -11.18, 9.95], [-2.99, -12.04, 11.14], [-4.48, -12.89, 12.38], [-4.48, -11.19, 13.65], [-3.01, -12.04, 14.84], [-4.49, -12.89, 16.09], [-0.0, -12.04, 6.57], [-1.49, -12.9, 8.79], [-1.49, -11.18, 9.95], [-0.01, -12.04, 11.14], [-1.5, -12.9, 12.38], [-1.51, -11.19, 13.64], [-0.02, -12.04, 14.88], [-1.52, -12.87, 16.0], [-1.49, -9.46, 6.57], [-2.98, -10.32, 8.79], [-2.98, -8.6, 9.95], [-1.5, -9.46, 11.14], [-2.99, -10.33, 12.38], [-2.98, -8.61, 13.63], [-1.5, -9.47, 14.79], [-2.96, -10.32, 16.0], [-2.98, -6.88, 6.57], [-4.47, -7.74, 8.79], [-4.47, -6.02, 9.95], [-2.99, -6.88, 11.14], [-4.47, -7.74, 12.38], [-4.48, -6.02, 13.66], [-2.97, -6.93, 14.84], [-4.47, -7.78, 16.01], [-4.47, -9.46, 6.57], [-0.0, -10.32, 8.79], [-0.0, -8.6, 9.95], [-4.47, -9.46, 11.14], [-0.0, -10.32, 12.39], [-5.96, -8.57, 13.64], [-4.45, -9.46, 14.81], [-5.95, -10.3, 15.91], [-0.0, -6.88, 6.57], [-1.49, -7.74, 8.79], [-1.49, -6.02, 9.95], [-0.01, -6.88, 11.14], [-1.49, -7.74, 12.38], [-1.47, -6.04, 13.65], [-5.95, -6.87, 14.88], [-1.49, -7.79, 15.99], [-1.49, -4.3, 6.57], [-2.98, -5.16, 8.79], [-2.98, -3.44, 9.95], [-1.5, -4.3, 11.14], [-2.98, -5.17, 12.39], [-2.99, -3.45, 13.63], [-1.47, -4.32, 14.81], [-2.96, -5.2, 15.9], [-2.98, -1.72, 6.57], [-4.47, -2.58, 8.79], [-4.47, -0.86, 9.95], [-2.99, -1.72, 11.14], [-4.47, -2.58, 12.38], [-4.5, -0.86, 13.63], [-3.0, -1.73, 14.78], [-4.43, -2.59, 16.06], [-4.47, -4.3, 6.57], [-0.0, -5.16, 8.79], [-0.0, -3.44, 9.95], [-4.47, -4.3, 11.14], [-5.95, -5.16, 12.39], [-5.94, -3.45, 13.66], [-4.47, -4.3, 14.88], [-0.0, -5.15, 16.07], [-0.0, -1.72, 6.57], [-1.49, -2.58, 8.79], [-1.49, -0.86, 9.95], [-0.01, -1.72, 11.14], [-1.48, -2.59, 12.38], [-1.47, -0.85, 13.61], [-5.94, -1.72, 14.83], [-1.51, -2.56, 15.89], [-1.49, -14.62, 6.57], [-2.98, -0.0, 8.79], [-2.98, -13.76, 9.95], [-1.5, -14.62, 11.14], [-2.98, -15.47, 12.38], [-3.0, -13.73, 13.63], [-1.49, -14.6, 14.83], [-3.0, -15.47, 15.8], [-4.47, -14.62, 6.57], [-0.0, -0.0, 8.79], [-0.0, -13.76, 9.95], [-4.47, -14.62, 11.14], [-0.0, -15.47, 12.38], [-0.02, -13.74, 13.67], [-4.52, -14.59, 14.82], [-5.95, -0.02, 16.05], [-4.82, -13.9, 27.99], [-0.54, -11.96, 27.4], [-3.6, -11.96, 26.87], [-1.8, -13.9, 26.43], [-5.44, -11.99, 25.16], [-3.57, -13.89, 24.64], [-0.6, -13.93, 23.98], [-2.52, -11.96, 23.39], [-4.71, -13.76, 22.3], [-0.65, -12.0, 21.78], [-3.65, -11.88, 20.84], [-1.8, -13.95, 20.56], [-5.8, -11.93, 19.37], [-3.84, -14.58, 18.13], [-0.67, -13.95, 18.28], [-2.9, -12.17, 18.3], [-4.82, -10.03, 27.99], [-0.54, -8.1, 27.4], [-3.6, -8.1, 26.87], [-1.8, -10.03, 26.43], [-5.44, -8.12, 25.16], [-3.57, -10.02, 24.64], [-0.6, -10.06, 23.98], [-2.52, -8.09, 23.39], [-4.74, -10.03, 22.25], [-0.68, -8.09, 21.74], [-3.75, -8.16, 20.8], [-1.88, -10.03, 20.63], [-5.86, -8.14, 19.22], [-4.58, -10.18, 18.1], [-1.33, -10.12, 18.18], [-2.97, -8.24, 18.21], [-4.82, -6.16, 27.99], [-0.54, -4.23, 27.4], [-3.6, -4.23, 26.87], [-1.8, -6.16, 26.43], [-5.44, -4.25, 25.16], [-3.57, -6.15, 24.64], [-0.6, -6.19, 23.98], [-2.52, -4.22, 23.39], [-4.72, -6.26, 22.28], [-0.64, -4.3, 21.81], [-3.71, -4.34, 21.06], [-1.96, -6.17, 20.61], [-5.64, -4.47, 19.43], [-4.26, -6.06, 18.15], [-1.25, -6.22, 18.22], [-2.49, -3.97, 18.0], [-4.82, -2.29, 27.99], [-0.54, -0.36, 27.4], [-3.6, -0.36, 26.87], [-1.8, -2.29, 26.43], [-5.44, -0.38, 25.16], [-3.57, -2.28, 24.64], [-0.6, -2.32, 23.98], [-2.52, -0.35, 23.39], [-4.65, -2.27, 22.28], [-0.58, -0.41, 21.82], [-3.6, -0.13, 21.13], [-1.46, -2.34, 20.54], [-5.46, -0.42, 19.48], [-3.46, -2.12, 19.19], [-0.11, -2.47, 18.15], [-1.87, -0.71, 17.9]], "relaxed_positions_A": [[-2.98, -12.04, 6.57], [-4.47, -12.9, 8.79], [-4.47, -11.18, 9.95], [-2.99, -12.04, 11.14], [-4.48, -12.9, 12.39], [-4.47, -11.19, 13.66], [-2.99, -12.04, 14.86], [-4.47, -12.93, 16.06], [-0.0, -12.04, 6.57], [-1.49, -12.9, 8.79], [-1.49, -11.18, 9.95], [-0.01, -12.04, 11.14], [-1.5, -12.9, 12.39], [-1.5, -11.18, 13.66], [-0.02, -12.05, 14.91], [-1.54, -12.92, 16.06], [-1.49, -9.46, 6.57], [-2.98, -10.32, 8.79], [-2.98, -8.6, 9.95], [-1.5, -9.46, 11.14], [-2.98, -10.33, 12.39], [-2.97, -8.6, 13.62], [-1.48, -9.48, 14.82], [-2.96, -10.31, 16.0], [-2.98, -6.88, 6.57], [-4.47, -7.74, 8.79], [-4.47, -6.02, 9.95], [-2.99, -6.88, 11.14], [-4.47, -7.74, 12.38], [-4.47, -6.02, 13.65], [-2.97, -6.93, 14.84], [-4.47, -7.77, 15.96], [-4.47, -9.46, 6.57], [-0.0, -10.32, 8.79], [-0.0, -8.6, 9.95], [-4.47, -9.46, 11.14], [-0.0, -10.33, 12.39], [-5.95, -8.59, 13.63], [-4.46, -9.47, 14.83], [-5.94, -10.31, 15.98], [-0.0, -6.88, 6.57], [-1.49, -7.74, 8.79], [-1.49, -6.02, 9.95], [-0.01, -6.88, 11.14], [-1.49, -7.74, 12.38], [-1.48, -6.02, 13.65], [-5.94, -6.85, 14.87], [-1.46, -7.78, 15.93], [-1.49, -4.3, 6.57], [-2.98, -5.16, 8.79], [-2.98, -3.44, 9.95], [-1.5, -4.3, 11.14], [-2.98, -5.16, 12.39], [-2.99, -3.44, 13.65], [-1.48, -4.3, 14.89], [-2.96, -5.22, 15.94], [-2.98, -1.72, 6.57], [-4.47, -2.58, 8.79], [-4.47, -0.86, 9.95], [-2.99, -1.72, 11.14], [-4.48, -2.59, 12.39], [-4.49, -0.86, 13.63], [-3.0, -1.73, 14.84], [-4.46, -2.59, 16.03], [-4.47, -4.3, 6.57], [-0.0, -5.16, 8.79], [-0.0, -3.44, 9.95], [-4.47, -4.3, 11.14], [-5.96, -5.16, 12.4], [-5.96, -3.44, 13.67], [-4.47, -4.3, 14.89], [0.02, -5.18, 16.06], [-0.0, -1.72, 6.57], [-1.49, -2.58, 8.79], [-1.49, -0.86, 9.95], [-0.01, -1.72, 11.14], [-1.49, -2.59, 12.39], [-1.51, -0.87, 13.62], [-5.98, -1.76, 14.85], [-1.55, -2.58, 16.03], [-1.49, -14.62, 6.57], [-2.98, -0.0, 8.79], [-2.98, -13.76, 9.95], [-1.5, -14.62, 11.14], [-2.99, -15.47, 12.38], [-3.0, -13.75, 13.64], [-1.52, -14.62, 14.84], [-3.03, -15.48, 15.91], [-4.47, -14.62, 6.57], [-0.0, -0.0, 8.79], [-0.0, -13.76, 9.95], [-4.47, -14.62, 11.14], [-0.01, -15.48, 12.38], [-0.01, -13.75, 13.66], [-4.49, -14.58, 14.84], [-5.95, -0.03, 15.9], [-4.82, -13.71, 28.02], [-0.54, -11.78, 27.43], [-3.6, -11.78, 26.91], [-1.81, -13.72, 26.46], [-5.44, -11.8, 25.2], [-3.57, -13.71, 24.67], [-0.61, -13.75, 24.01], [-2.52, -11.78, 23.42], [-4.7, -13.7, 22.29], [-0.7, -11.82, 21.78], [-3.72, -11.69, 20.93], [-1.63, -13.78, 20.46], [-5.78, -11.66, 19.39], [-3.26, -14.15, 18.49], [-0.12, -13.7, 18.16], [-3.01, -11.73, 18.23], [-4.82, -9.85, 28.02], [-0.54, -7.91, 27.43], [-3.6, -7.91, 26.91], [-1.81, -9.85, 26.46], [-5.44, -7.93, 25.2], [-3.57, -9.84, 24.67], [-0.61, -9.88, 24.01], [-2.52, -7.91, 23.42], [-4.77, -9.85, 22.29], [-0.69, -7.95, 21.77], [-3.73, -7.88, 21.07], [-1.95, -9.87, 20.65], [-5.85, -7.92, 19.32], [-4.59, -9.8, 18.19], [-1.32, -9.88, 18.22], [-2.9, -7.98, 18.03], [-4.82, -5.98, 28.02], [-0.54, -4.04, 27.43], [-3.6, -4.04, 26.91], [-1.81, -5.98, 26.46], [-5.44, -4.06, 25.2], [-3.57, -5.97, 24.67], [-0.61, -6.01, 24.01], [-2.52, -4.04, 23.42], [-4.78, -5.98, 22.32], [-0.7, -4.06, 21.78], [-3.73, -4.17, 20.93], [-1.94, -5.99, 20.64], [-5.79, -4.26, 19.39], [-4.49, -6.05, 18.24], [-1.32, -6.03, 18.22], [-2.96, -4.05, 18.16], [-4.82, -2.11, 28.02], [-0.54, -0.17, 27.43], [-3.6, -0.17, 26.91], [-1.81, -2.11, 26.46], [-5.44, -0.19, 25.2], [-3.57, -2.1, 24.67], [-0.61, -2.14, 24.01], [-2.52, -0.17, 23.42], [-4.69, -2.14, 22.28], [-0.53, -0.19, 21.8], [-3.43, -0.15, 21.11], [-1.64, -2.08, 20.52], [-5.24, -0.22, 19.45], [-3.26, -1.7, 18.62], [-0.03, -2.24, 18.12], [-1.49, -0.27, 17.86]], "largest_force_eV_per_A": 0.074}, "notes_on_the_results": {"warnings": ["The joined cell has rearranged, moving an atom of Pt in PtGe by 1.2 Å, and another search could end elsewhere."]}, "run_times": ["structure search with the learned potential PET-MAD and D3 (160 atoms): 236 s on 16 vCPUs (Intel Xeon).", "r²SCAN+rVV10 relaxation of a slab in our DFT code, 3 runs (64 to 160 atoms): 117 to 1,251 s each on 16 vCPUs (AMD EPYC, Intel Xeon).", "r²SCAN+rVV10 single point of a slab in our DFT code, 3 runs (64 to 160 atoms): 57 to 290 s each on 16 vCPUs (AMD EPYC, Intel Xeon)."]}